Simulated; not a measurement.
{"material": "amorphous Al₀.₈Ta₀.₂O₁.₂₄N₀.₃₁ on 4H-SiC", "family": "amorphous insulators on GaN and silicon carbide", "design": {"channel": "4H-SiC", "host": "Al", "guest": "Ta", "share": 0.2, "nitrogen": 0.2}, "what": "one cell of amorphous Al₀.₈Ta₀.₂O₁.₂₄N₀.₃₁", "formula": "Al37Ta9N14O57", "method": "Quenched from the melt with the learned potential PET-MAD, which also gave the vibrations, and relaxed with its cell in r²SCAN (our DFT code). The gap with vibrations is from one snapshot, so its difference from the gap at rest is noisy. A gap is at Γ. It passes over one filled level for every 20 anions, and up to as many empty ones that are spread over fewer than ten atoms. The optical permittivity is from r²SCAN in VASP.", "check_against_measurements": {"summary": "Barriers for holes were compared with 18 photoemission values from three groups, mostly of simple oxides on GaN. A change of insulator within one group's values was 0.63 eV off, against 1.03 eV for predicting no change, but among the metal oxides alone it was hardly better than predicting no change. Barriers for electrons failed the same check (1.6 eV off, no better than no change), and oxynitrides, the interface's own dipole and the other properties are unchecked.", "properties": {"barrier for holes": {"bar": "missed, with an error in a change of 0.63 eV, where 0.5 was allowed and predicting no change gives 1.03", "least_change_taken_as_resolved": "0.65 eV"}}, "failed": {"barrier for electrons": "an error in a change of 1.63 eV, against a bar of 0.50 and 1.60 for predicting no change"}}, "known_limit": "Against 12 measured cases on GaN and SiC, ten of this method's conduction edges were within about 0.8 eV, as often high as low. MgO's was about 3 eV too low, and that of an oxide of Al and Ti 1.5 eV too high. So a change in the barrier for electrons between insulators was no better than predicting none.", "caveats": ["By our own rule, a cell is partly crystallised if its cations' strongest Bragg peak is over half a perfect crystal's. Glassy ones have 0.15 to 0.4 of it, and some lie between.", "The hybrid's gaps of these glasses can miss those of real films by about 2 eV either way. Silica's is 9.9 eV against a measured 8.9 (Afanas'ev and Stesmans, 2000), and MgO's barriers on GaN are 2.3 eV for holes and 0.1 for electrons, against a measured 1.2 and 2.8 (Supardan and colleagues, 2019)."], "quench_ps": 14.4, "partly_crystallised": false, "gap_ev": {"r2scan": 4.279, "hse06": 4.83, "dielectric_dependent_pbe0": 6.009, "dielectric_dependent_pbe0_with_vibrations": 5.985}, "cations": {"Al": {"anions_around": 4.243, "median_bond_angstrom": 1.807}, "Ta": {"anions_around": 5.556, "median_bond_angstrom": 2.022}}, "largest_force_left_ev_angstrom": 0.057, "structure_from_learned_potential": {"lattice_angstrom": [[11.172, 0.0, 0.0], [0.0, 11.172, 0.0], [0.0, 0.0, 11.172]], "sites_fractional": [["O", 0.0384, 0.834, 0.059], ["O", 0.2464, 0.2906, 0.4433], ["O", 0.2961, 0.6667, 0.7466], ["O", 0.9282, 0.5698, 0.1619], ["Al", 0.3629, 0.8437, 0.3095], ["Al", 0.4763, 0.101, 0.3919], ["Al", 0.1278, 0.7945, 0.4182], ["Al", 0.7414, 0.6053, 0.3716], ["O", 0.821, 0.2746, 0.5141], ["Ta", 0.7294, 0.1373, 0.5458], ["O", 0.166, 0.0537, 0.4445], ["Al", 0.2146, 0.3772, 0.8982], ["Ta", 0.5139, 0.8454, 0.8389], ["O", 0.8915, 0.3108, 0.7894], ["Al", 0.0831, 0.3052, 0.124], ["Al", 0.2933, 0.7567, 0.5996], ["Al", 0.2104, 0.3063, 0.605], ["O", 0.4418, 0.4535, 0.3943], ["O", 0.3811, 0.6339, 0.5489], ["Al", 0.7432, 0.7751, 0.1356], ["O", 0.5294, 0.5333, 0.7044], ["Al", 0.258, 0.0282, 0.5677], ["O", 0.4112, 0.1029, 0.7948], ["Al", 0.9581, 0.7908, 0.9202], ["O", 0.2766, 0.2345, 0.9364], ["O", 0.926, 0.7865, 0.744], ["Al", 0.096, 0.5637, 0.5577], ["Ta", 0.3258, 0.3644, 0.3175], ["O", 0.2478, 0.902, 0.6633], ["O", 0.8917, 0.4032, 0.0236], ["N", 0.1854, 0.02, 0.9499], ["O", 0.3312, 0.4739, 0.8598], ["O", 0.7624, 0.2802, 0.1712], ["Al", 0.4751, 0.6016, 0.4304], ["O", 0.606, 0.1748, 0.6586], ["O", 0.9686, 0.6196, 0.904], ["N", 0.8228, 0.9871, 0.487], ["O", 0.2376, 0.4896, 0.2546], ["O", 0.985, 0.5244, 0.6681], ["Al", 0.3104, 0.9385, 0.0298], ["Al", 0.6865, 0.1962, 0.0597], ["Al", 0.5092, 0.1006, 0.9208], ["O", 0.4642, 0.9671, 0.3049], ["Ta", 0.7685, 0.4607, 0.1528], ["N", 0.3672, 0.8349, 0.9199], ["O", 0.1392, 0.34, 0.7679], ["O", 0.7379, 0.7976, 0.6284], ["N", 0.6287, 0.6217, 0.4866], ["Al", 0.7111, 0.619, 0.9176], ["O", 0.2198, 0.4741, 0.5968], ["Al", 0.152, 0.7622, 0.1457], ["Al", 0.8594, 0.8692, 0.3647], ["Ta", 0.346, 0.2121, 0.0994], ["O", 0.2164, 0.1452, 0.6724], ["N", 0.3799, 0.3762, 0.1108], ["O", 0.988, 0.1667, 0.3898], ["O", 0.2809, 0.861, 0.1697], ["O", 0.7973, 0.74, 0.9886], ["Al", 0.5246, 0.4504, 0.0837], ["Al", 0.0904, 0.8374, 0.6914], ["N", 0.6891, 0.6321, 0.2149], ["Al", 0.9102, 0.6276, 0.755], ["O", 0.7867, 0.1597, 0.949], ["Al", 0.9993, 0.5224, 0.0241], ["O", 0.5533, 0.2375, 0.9866], ["O", 0.375, 0.3257, 0.6578], ["N", 0.6703, 0.4929, 0.0139], ["O", 0.6356, 0.1028, 0.1743], ["Al", 0.9985, 0.3682, 0.7026], ["O", 0.0224, 0.5071, 0.4258], ["N", 0.1376, 0.4333, 0.0316], ["O", 0.1147, 0.7971, 0.8444], ["Al", 0.6244, 0.2452, 0.2711], ["Al", 0.1225, 0.1267, 0.3105], ["O", 0.7569, 0.598, 0.7637], ["O", 0.4412, 0.5892, 0.0995], ["Al", 0.852, 0.9092, 0.6401], ["O", 0.5984, 0.3986, 0.2179], ["O", 0.5016, 0.8025, 0.6723], ["N", 0.2094, 0.2209, 0.2029], ["O", 0.8103, 0.458, 0.3465], ["O", 0.0448, 0.3179, 0.5598], ["Al", 0.5406, 0.9801, 0.1607], ["Al", 0.9864, 0.6146, 0.3067], ["Ta", 0.0394, 0.0161, 0.0325], ["Al", 0.8967, 0.2725, 0.9347], ["Al", 0.2795, 0.5218, 0.1016], ["Al", 0.771, 0.0252, 0.8643], ["O", 0.2838, 0.844, 0.4428], ["O", 0.5868, 0.7029, 0.8724], ["N", 0.1158, 0.7043, 0.2865], ["Ta", 0.3669, 0.5074, 0.6972], ["Al", 0.534, 0.6845, 0.1817], ["O", 0.0124, 0.8987, 0.3926], ["N", 0.6149, 0.9777, 0.893], ["Al", 0.2522, 0.1154, 0.8268], ["N", 0.6254, 0.1616, 0.4126], ["N", 0.1242, 0.7232, 0.5692], ["O", 0.4033, 0.0902, 0.5324], ["O", 0.5819, 0.8293, 0.1281], ["O", 0.0706, 0.0319, 0.1934], ["Al", 0.2481, 0.7259, 0.8869], ["Ta", 0.6284, 0.6758, 0.6477], ["O", 0.4485, 0.71, 0.313], ["O", 0.8675, 0.7022, 0.3838], ["O", 0.4402, 0.2141, 0.2763], ["Al", 0.9964, 0.029, 0.4829], ["O", 0.7911, 0.036, 0.7117], ["O", 0.0121, 0.9626, 0.6296], ["Al", 0.4521, 0.1852, 0.6589], ["Ta", 0.9454, 0.3431, 0.4107], ["O", 0.214, 0.6602, 0.0344], ["O", 0.9066, 0.9564, 0.9248], ["O", 0.9984, 0.3406, 0.2512], ["O", 0.0123, 0.1974, 0.0192], ["O", 0.8071, 0.8831, 0.2215], ["N", 0.4244, 0.0499, 0.0615]]}, "structure_after_r2scan": {"lattice_angstrom": [[11.521, 0.091, -0.127], [0.091, 10.99, 0.21], [-0.127, 0.21, 11.045]], "sites_fractional": [["O", 0.0473, 0.8315, 0.0513], ["O", 0.2448, 0.2979, 0.4504], ["O", 0.3005, 0.6742, 0.7405], ["O", 0.919, 0.5707, 0.1627], ["Al", 0.3692, 0.836, 0.3068], ["Al", 0.476, 0.094, 0.3971], ["Al", 0.1252, 0.7998, 0.407], ["Al", 0.7392, 0.6016, 0.3765], ["O", 0.8239, 0.2647, 0.5125], ["Ta", 0.728, 0.1342, 0.5515], ["O", 0.1627, 0.048, 0.4461], ["Al", 0.2083, 0.3829, 0.9008], ["Ta", 0.515, 0.8589, 0.8325], ["O", 0.8927, 0.3048, 0.7853], ["Al", 0.0791, 0.3083, 0.1246], ["Al", 0.2871, 0.7552, 0.5868], ["Al", 0.2081, 0.3132, 0.6095], ["O", 0.449, 0.4413, 0.403], ["O", 0.3813, 0.6323, 0.5458], ["Al", 0.7363, 0.7732, 0.1365], ["O", 0.5246, 0.5381, 0.7135], ["Al", 0.2579, 0.0392, 0.5691], ["O", 0.4117, 0.1078, 0.7999], ["Al", 0.9743, 0.7955, 0.9087], ["O", 0.2764, 0.2395, 0.9396], ["O", 0.9265, 0.7865, 0.7426], ["Al", 0.0894, 0.5668, 0.5583], ["Ta", 0.3301, 0.363, 0.3241], ["O", 0.2471, 0.9015, 0.6522], ["O", 0.8904, 0.406, 0.0207], ["N", 0.191, 0.0232, 0.9535], ["O", 0.3234, 0.4789, 0.8647], ["O", 0.7735, 0.2728, 0.1765], ["Al", 0.4782, 0.5926, 0.4346], ["O", 0.6044, 0.1779, 0.66], ["O", 0.9692, 0.6264, 0.9062], ["N", 0.8212, 0.988, 0.4862], ["O", 0.2558, 0.4991, 0.2532], ["O", 0.9808, 0.5271, 0.6696], ["Al", 0.3187, 0.9388, 0.0277], ["Al", 0.6904, 0.2002, 0.0603], ["Al", 0.5101, 0.112, 0.9273], ["O", 0.4695, 0.9585, 0.3106], ["Ta", 0.7671, 0.4598, 0.1516], ["N", 0.3729, 0.8425, 0.9118], ["O", 0.1354, 0.3396, 0.7709], ["O", 0.7406, 0.7942, 0.6253], ["N", 0.6279, 0.6178, 0.4913], ["Al", 0.7066, 0.6214, 0.9194], ["O", 0.2147, 0.4811, 0.6029], ["Al", 0.1604, 0.7579, 0.1413], ["Al", 0.8543, 0.8706, 0.3648], ["Ta", 0.3351, 0.2066, 0.1114], ["O", 0.2174, 0.1504, 0.6744], ["N", 0.3786, 0.3687, 0.1118], ["O", 0.9874, 0.1658, 0.3848], ["O", 0.286, 0.8568, 0.167], ["O", 0.7865, 0.7359, 0.9929], ["Al", 0.5257, 0.4277, 0.0747], ["Al", 0.0959, 0.8415, 0.6812], ["N", 0.687, 0.6252, 0.2169], ["Al", 0.9042, 0.6269, 0.7578], ["O", 0.7876, 0.1607, 0.9524], ["Al", 0.9944, 0.5248, 0.0292], ["O", 0.5614, 0.2515, 0.984], ["O", 0.3736, 0.3293, 0.6629], ["N", 0.6685, 0.4863, 0.0131], ["O", 0.6347, 0.1038, 0.1752], ["Al", 0.9978, 0.3662, 0.703], ["O", 0.0163, 0.5105, 0.4259], ["N", 0.134, 0.439, 0.0331], ["O", 0.1209, 0.7997, 0.836], ["Al", 0.6491, 0.2354, 0.2765], ["Al", 0.1183, 0.121, 0.3094], ["O", 0.7559, 0.5958, 0.7688], ["O", 0.4503, 0.5774, 0.0906], ["Al", 0.8523, 0.9063, 0.6415], ["O", 0.6015, 0.3816, 0.2153], ["O", 0.5106, 0.8152, 0.6642], ["N", 0.1995, 0.2232, 0.2072], ["O", 0.8068, 0.4516, 0.3519], ["O", 0.0437, 0.3179, 0.5609], ["Al", 0.5429, 0.9786, 0.1661], ["Al", 0.9789, 0.6213, 0.3041], ["Ta", 0.046, 0.0153, 0.0298], ["Al", 0.8947, 0.2732, 0.9352], ["Al", 0.2902, 0.521, 0.0954], ["Al", 0.7701, 0.0252, 0.8693], ["O", 0.2807, 0.8337, 0.4297], ["O", 0.5882, 0.7116, 0.8657], ["N", 0.1069, 0.7055, 0.2802], ["Ta", 0.3676, 0.5104, 0.7001], ["Al", 0.5344, 0.6734, 0.1777], ["O", 0.0036, 0.9001, 0.3909], ["N", 0.6149, 0.9863, 0.8975], ["Al", 0.2559, 0.1239, 0.8309], ["N", 0.6212, 0.1538, 0.4169], ["N", 0.1219, 0.727, 0.5624], ["O", 0.4024, 0.0923, 0.5374], ["O", 0.5779, 0.8259, 0.1294], ["O", 0.0752, 0.023, 0.1928], ["Al", 0.2569, 0.7327, 0.88], ["Ta", 0.6281, 0.6799, 0.6503], ["O", 0.4509, 0.6984, 0.3084], ["O", 0.8617, 0.7008, 0.3844], ["O", 0.4171, 0.2009, 0.2861], ["Al", 0.989, 0.0289, 0.482], ["O", 0.785, 0.0304, 0.7129], ["O", 0.0071, 0.9675, 0.6321], ["Al", 0.4549, 0.1886, 0.6602], ["Ta", 0.9452, 0.3437, 0.4097], ["O", 0.2278, 0.6647, 0.0298], ["O", 0.9121, 0.9584, 0.9207], ["O", 0.9979, 0.3498, 0.25], ["O", 0.0121, 0.1986, 0.0197], ["O", 0.7971, 0.8844, 0.2201], ["N", 0.4263, 0.0537, 0.0648]]}, "run_times": ["r²SCAN and HSE06 on the channel's crystal in our DFT code (8 atoms): 8 s on 16 vCPUs (Intel Xeon).", "melt, quench and vibrations of the glass with PET-MAD, 6 runs (117 atoms): 1,070 to 2,501 s each on 4 vCPUs (AMD EPYC, Intel Xeon).", "r²SCAN relaxation of the glass in our DFT code, 6 runs (117 atoms): 149 to 456 s each on 16 vCPUs (Intel Xeon).", "levels of the glass in our DFT code, once with HSE06 and twice with dielectric-dependent PBE0, 6 runs (117 atoms): 219 to 464 s each on 16 vCPUs (Intel Xeon).", "melt and quench of the insulator on the channel with PET-MAD, 10 runs (291 atoms): 753 to 1,647 s each on 16 vCPUs (AMD EPYC, Intel Xeon).", "r²SCAN relaxation of the stack in our DFT code, 10 runs (387 atoms): 202 to 472 s each on 16 vCPUs (Intel Xeon)."]}